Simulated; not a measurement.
{"formula": "Zr2ON2", "space_group": "P1", "property": "point defect", "of": {"defect": "C on O's site", "site": ["O", "1a", 0.2908, 0.3005, 0.824]}, "method": {"name": "HSE06 supercell at one k-point, with the atoms held where r²SCAN left them after a search in PBEsol, and corrected for its size", "program": "VASP 6.6.1, with our DFT code for the band gap and the permittivities, and pydefect 0.10.1 for the correction"}, "notes": ["The remaining notes are on the crystal's structure and ground state.", "The gap in r²SCAN is typically 20 to 30% too narrow, by our tests."], "caution": "Some of these results are doubtful; see the notes after them.", "values": {"host_band_gap_eV": 2.65, "stable_charges": [4, 3, 2, -2], "further_charges_may_be_stable": true, "transition_levels": [{"charges": "+4/+3", "above_valence_band_eV": 0.97, "below_conduction_band_eV": 1.68}, {"charges": "+3/+2", "above_valence_band_eV": 1.31, "below_conduction_band_eV": 1.34}, {"charges": "+2/-2", "above_valence_band_eV": 1.5, "below_conduction_band_eV": 1.15}]}, "structure": {"cell": {"a": 8.784, "b": 8.788, "c": 8.79, "alpha": 109.63, "beta": 109.41, "gamma": 109.35}, "sites": [["Zr", "1a", 0, 0, 0], ["Zr", "1a", 0.0012, 0.4944, 0.5106], ["Zr", "1a", 0.0302, 0.2719, 0.8198], ["Zr", "1a", 0.21, 0.2385, 0.5383], ["Zr", "1a", 0.2387, 0.0142, 0.7858], ["Zr", "1a", 0.2442, 0.5279, 0.2992], ["Zr", "1a", 0.2882, 0.8159, 0.0389], ["Zr", "1a", 0.4627, 0.7696, 0.749], ["Zr", "1a", 0.4892, 0.0564, 0.5672], ["Zr", "1a", 0.5119, 0.5708, 0.0764], ["Zr", "1a", 0.529, 0.2729, 0.3287], ["Zr", "1a", 0.7157, 0.7443, 0.5426], ["Zr", "1a", 0.7391, 0.5291, 0.7797], ["Zr", "1a", 0.7413, 0.0186, 0.2923], ["Zr", "1a", 0.7876, 0.3154, 0.0439], ["Zr", "1a", 0.9616, 0.7697, 0.2564], ["O", "1a", 0.0242, 0.7512, 0.0315], ["O", "1a", 0.2342, 0.5567, 0.0456], ["O", "1a", 0.2908, 0.3005, 0.824], ["O", "1a", 0.4725, 0.4809, 0.2714], ["O", "1a", 0.5227, 0.0641, 0.8366], ["O", "1a", 0.7342, 0.2477, 0.2363], ["O", "1a", 0.7813, 0.2852, 0.7797], ["O", "1a", 0.9894, 0.0372, 0.2551], ["N", "1a", 0.0071, 0.2542, 0.0601], ["N", "1a", 0.0186, 0.5684, 0.2999], ["N", "1a", 0.2052, 0.7559, 0.7557], ["N", "1a", 0.2159, 0.9833, 0.5178], ["N", "1a", 0.2618, 0.49, 0.5256], ["N", "1a", 0.2816, 0.0721, 0.0606], ["N", "1a", 0.4769, 0.3012, 0.5524], ["N", "1a", 0.4851, 0.7976, 0.5154], ["N", "1a", 0.5129, 0.0191, 0.324], ["N", "1a", 0.5205, 0.7866, 0.0185], ["N", "1a", 0.7003, 0.5104, 0.012], ["N", "1a", 0.72, 0.7672, 0.8053], ["N", "1a", 0.7611, 0.7989, 0.3323], ["N", "1a", 0.7878, 0.5335, 0.556], ["N", "1a", 0.974, 0.2637, 0.5613], ["N", "1a", 0.9777, 0.9957, 0.742]], "relaxed_in": "r²SCAN", "starting_structure": "a calculated one from the Materials Project"}, "ground_state": {"method": "r²SCAN", "program": "our DFT code", "energy_above_hull_meV_per_atom": 0, "magnetic_order": "none"}, "notes_on_the_results": {"notes": ["Charges from +4 to −2 were calculated, in a supercell of 80 atoms whose images lie 10.1 Å apart. There, at one mean-value k-point, away from Γ, VASP relaxed 24 defect structures with PBEsol, and then, with r²SCAN, the best at each charge that the defect held. A relaxation stops, often at its first step in the second functional, once it is predicted to gain under 4 meV more in the first or 8 meV in the second, and that gain is counted. One that runs out of steps may have up to 50 meV left. The size correction (after Kumagai and Oba) uses a static permittivity of 26 to 30 by axis. Of three sites it is on the one that is lowest at a charge of −2, by 0.00 and 0.02 eV in PBEsol. Its other charges were started only there, and on another site its levels may differ. Of the eight sites that O has, only three were calculated.", "VASP then ran HSE06 on seven of the defect's structures and on the perfect cell, with the atoms held. Those are the states that were stable in r²SCAN or might become so, and the hybrid hasn't tested any other charge. The valence-band top is the perfect cell's highest level, moved by r²SCAN's step from its k-point to the true top, and the gap of 2.6 eV is HSE06's by our DFT code.", "As the Fermi level rises through the gap, the defect's charge goes from +4 to +3, then +2, then −2. (+4/+3) lies 0.97 eV above the valence-band top and 1.68 eV below the conduction-band bottom. (+3/+2) lies 1.31 eV above the valence-band top and 1.34 eV below the conduction-band bottom. (+2/−2) lies 1.50 eV above the valence-band top and 1.15 eV below the conduction-band bottom. It takes more than one electron at once (negative U), and there the charge +1 lies 0.17 eV higher, 0 lies 0.45 eV higher and −1 lies 0.39 eV higher.", "Counting from the valence-band top, the study from r²SCAN's energies, in the same gap, has (+4/+3) at 0.97 eV; (+3/+2) at 1.29 eV; (+2/−2) at 1.45 eV.", "At a charge of −2, it has 4 Zr at 2.14 to 2.17 Å, where O had 4 Zr at 2.18 to 2.29 Å. At a charge of +2, it has 1 N at 1.29 Å and 2 Zr at 2.29 Å, where O had 4 Zr at 2.18 to 2.29 Å (of which 2 Zr are now 3.04 to 3.63 Å away), and lies 1.4 Å off the site. At a charge of +3, with one unpaired electron and 69% of the atoms' spin on one C, one Zr and one N, it has 1 N at 1.24 Å and 2 Zr at 2.32 to 2.39 Å, where O had 4 Zr at 2.18 to 2.29 Å (of which 2 Zr are now 2.97 to 3.53 Å away), and lies 1.3 Å off the site. At a charge of +4, it has 1 N at 1.21 Å and 1 Zr at 2.36 Å, where O had 4 Zr at 2.18 to 2.29 Å (of which 3 Zr are now 2.47 to 3.73 Å away), and lies 1.4 Å off the site, and one N atom has moved 0.8 Å towards the defect's site.", "At a charge of +4, HSE06 leaves a force of 0.9 eV/Å, net of any in the perfect cell, on an atom, so that state might gain up to some tenths of an eV by relaxing.", "No charge more positive than +4 was calculated, though it may reach one, so a level may be missing. Only the nearest neighbours are listed, so longer bonds may be left out.", "HSE06 often makes so wide a gap too narrow, by a few tenths of an eV or, in the widest, by over 2 eV, so levels may lie further from one edge or both than is given, and one just inside the true gap may be missed.", "Another form of this crystal is 2 meV per atom lower, so this one may be unstable to a distortion that this supercell can't hold."], "on_the_method": {"known_error": "Only two deep acceptors' levels were checked, which were 0.06 and 0.13 eV deeper than measured."}}, "run_times": {"this_property": ["Our DFT code, r²SCAN single point (40 atoms, 3×3×3 k-mesh): 23 s on 16 vCPUs (Intel Xeon).", "Our DFT code, HSE06 single point with band energies (40 atoms, 3×3×3 k-mesh, bands at 2 k-points): 7.7 min on 32 vCPUs (Intel Xeon).", "Our DFT code, r²SCAN single point with band energies (40 atoms, 48 k-points, bands at 4 k-points): 19 s on 16 vCPUs (Intel Xeon).", "Our DFT code, r²SCAN DFPT Γ-point phonons, permittivity and Born charges with their ground state (40 atoms, 3×3×3 k-mesh, further k-points of its own for the field's response): 8.4 min on 16 vCPUs (Intel Xeon).", "pydefect, finite-size charge corrections, 33 runs: 2 to 3 s each on 4 vCPUs, summing to 73 s.", "Its runs, timed or not, include those on the perfect crystal, and the semilocal search for the defect's structures."]}}